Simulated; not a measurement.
{"material": "monolayer InSe on Au(110)", "family": "contacts to monolayer semiconductors", "design": {"channel": "InSe", "contact": "Au", "face": "(110)"}, "system": "monolayer InSe on Au(110)", "channel": "InSe", "contact": "Au", "contact_structure": "fcc", "contact_face": "(110)", "method": "One unstrained sheet on a slab of the contact, relaxed in r²SCAN+rVV10 by our DFT code, with 0.1 eV of Gaussian smearing, from a structure that the learned potential PET-MAD had chosen and relaxed. The Fermi level and the electrostatic potential are from r²SCAN+rVV10 single points in our DFT code. The work of separation is from r²SCAN+rVV10 single points on the whole and its two parts, in our DFT code. The free sheet's HSE06 band edges, from our DFT code, with corrections for spin–orbit coupling and the k-mesh from r²SCAN+rVV10 in VASP 6.6.1 (our patched build), are placed by the electrostatic potential at the sheet's innermost atoms. The values are the cells' weighted mean. The sheet can shift the work function even of this contact's underside, so that is taken from a single point on each bare slab, with the contact's atoms left in place, in r²SCAN+rVV10 in our DFT code. The change in the vacuum level is counted from that bare underside too, so it includes any change that the sheet makes by moving the contact's top atoms.", "check_against_measurements": {"summary": "Against published spectra of 18 monolayers on clean conductors (such as those of Bruix et al.), hole barriers were 0.20 eV off (root mean square, and 0.64 at worst), and the change from one channel to another 0.13 eV off, while three monolayer transistors' electron barriers (Xing et al. and Liu et al.) were 0.16 to 0.63 eV under the calculated ones. The change from one contact to another is much less sure: in those spectra it was 0.23 eV off, no better than predicting no change (0.20), and in devices, mostly of thicker flakes that were calculated as one sheet, it was 0.34 eV off against 0.42, a gain that rests on one laboratory's series, with only 5 of 14 large calculated changes measured at half their size or more. One more measured contact gave no result, as its relaxation didn't settle. A later comparison, with one spectrum each of MoSSe, WSSe, PtTe₂, phosphorene, arsenene and PbI₂ (such as that of Sakano et al.), was worse: their hole barriers were 0.38 eV off (0.73 for phosphorene), and a change of channel 0.41 eV, against 0.73 for predicting none. Beyond those, only the dichalcogenides of Mo and W, PtSe₂, InSe and GaSe were compared. The other properties, the metallic compounds and most of the other contacts weren't.", "properties": {"electron barrier": {"bar": "missed, with an error of 0.23 eV in a change of contact in spectra, against 0.20 for predicting no change, though it met the bar in devices and, over all the spectra, for a change of channel", "least_change_taken_as_resolved": "0.45 eV"}, "hole barrier": {"bar": "missed, with an error of 0.23 eV in a change of contact in spectra, against 0.20 for predicting no change, though it met the bar in devices and, over all the spectra, for a change of channel", "least_change_taken_as_resolved": "0.45 eV"}}, "failed": {"a barrier's change between two contacts, against spectra": "an error in a change of 0.23 eV, against a bar of 0.40 and 0.20 for predicting no change, though it beat that against devices"}}, "limits": "This is an ideal, clean and static contact to an undoped sheet, unlike a metal that is evaporated straight onto one. The free sheet's edges are moved rigidly, which leaves out the contact's screening of the gap and the mixing of their states. Barriers read from transistors can be far lower. Only pure Fe, Co and Ni have spin, and no charge density wave is looked for, though a contact's free top layer can relax into one. A thin slab's work function and the change in its vacuum level swing with its thickness, and the sheet can settle differently on each slab. Here the two slabs' changes are 0.04 eV apart (0.8% of the work function).", "caution": "Some of these results are doubtful; see the notes after them.", "definitions": "The electron barrier is the sheet's conduction edge less the Fermi level, and the hole barrier the Fermi level less its valence edge. The spacing is between the two facing planes of atoms. The work of separation parts the two without letting either relax.", "free_sheet": {"structure": "GaSe type", "lattice_A": [4.007, 4.007], "ionisation_energy_eV": 6.473, "electron_affinity_eV": 4.061}, "values": {"electron_barrier_eV": 0.304, "hole_barrier_eV": 2.108, "work_function_of_slab_underside_eV": 5.003, "vacuum_level_change_on_adding_sheet_eV": -0.586, "rigid_work_of_separation_J_per_m2": 0.66, "spacing_between_outer_planes_A": 2.473}, "cells": [{"contact_thickness": "6 planes", "contact_strains": [0.026, -0.0226], "area_A2": 83.44, "weight": 0.5, "values": {"electron_barrier_eV": 0.289, "hole_barrier_eV": 2.123, "work_function_of_slab_underside_eV": 5.02, "vacuum_level_change_on_adding_sheet_eV": -0.605, "rigid_work_of_separation_J_per_m2": 0.69, "spacing_between_outer_planes_A": 2.454}, "largest_force_eV_per_A": 0.012, "structure_from_learned_potential": {"cell_A": [[4.007, 0.0, 0.0], [0.0, 20.822, 0.0], [0.0, 0.0, 29.163]], "symbols": ["In", "In", "Se", "Se", "In", "In", "Se", "Se", "In", "In", "Se", "Se", "In", "In", "Se", "Se", "In", "In", "Se", "Se", "In", "In", "Se", "Se", "Au", "Au", "Au", "Au", "Au", "Au", "Au", "Au", "Au", "Au", "Au", "Au", "Au", "Au", "Au", "Au", "Au", "Au", "Au", "Au", "Au", "Au", "Au", "Au", "Au", "Au", "Au", "Au", "Au", "Au", "Au", "Au", "Au", "Au", "Au", "Au", "Au", "Au", "Au", "Au", "Au", "Au"], "positions_A": [[3.016, 11.399, 20.747], [2.973, 11.366, 17.926], [3.034, 13.706, 22.041], [3.059, 13.727, 16.633], [5.038, 14.88, 20.776], [5.049, 14.876, 17.963], [5.022, 17.169, 22.103], [4.978, 17.236, 16.699], [3.018, 18.351, 20.845], [2.99, 18.362, 18.039], [3.041, 20.648, 22.152], [3.074, 20.672, 16.728], [5.046, 21.808, 20.873], [5.055, 21.805, 18.066], [5.013, 24.116, 22.163], [4.958, 24.086, 16.728], [3.008, 25.264, 20.872], [2.98, 25.235, 18.064], [3.042, 27.596, 22.118], [3.086, 27.501, 16.692], [5.048, 28.729, 20.811], [5.066, 28.694, 17.998], [5.02, 31.071, 22.039], [4.959, 30.986, 16.628], [-0.003, -0.025, 14.208], [0.004, 2.999, 14.21], [-0.001, 6.003, 14.215], [-0.001, 8.97, 14.222], [0.004, 11.904, 14.218], [-0.009, 14.832, 14.213], [0.008, 17.791, 14.215], [2.004, 19.307, 12.886], [2.005, 1.49, 12.889], [2.004, 4.492, 12.886], [2.0, 7.475, 12.876], [2.012, 10.427, 12.856], [1.993, 13.367, 12.854], [2.007, 16.324, 12.874], [0.0, 17.847, 11.331], [0.0, 20.822, 11.331], [0.0, 2.974, 11.331], [0.0, 5.949, 11.331], [0.0, 8.924, 11.331], [0.0, 11.898, 11.331], [0.0, 14.873, 11.331], [2.004, 16.36, 9.876], [2.004, 19.334, 9.876], [2.004, 1.487, 9.876], [2.004, 4.462, 9.876], [2.004, 7.436, 9.876], [2.004, 10.411, 9.876], [2.004, 13.385, 9.876], [0.0, 14.873, 8.298], [0.0, 17.847, 8.298], [0.0, 0.0, 8.298], [0.0, 2.974, 8.298], [0.0, 5.949, 8.298], [0.0, 8.924, 8.298], [0.0, 11.898, 8.298], [2.004, 13.385, 7.0], [2.004, 16.36, 7.0], [2.004, 19.334, 7.0], [2.004, 1.487, 7.0], [2.004, 4.462, 7.0], [2.004, 7.436, 7.0], [2.004, 10.411, 7.0]]}, "structure_after_dft": {"cell_A": [[4.007, 0.0, 0.0], [0.0, 20.822, 0.0], [0.0, 0.0, 29.163]], "symbols": ["In", "In", "Se", "Se", "In", "In", "Se", "Se", "In", "In", "Se", "Se", "In", "In", "Se", "Se", "In", "In", "Se", "Se", "In", "In", "Se", "Se", "Au", "Au", "Au", "Au", "Au", "Au", "Au", "Au", "Au", "Au", "Au", "Au", "Au", "Au", "Au", "Au", "Au", "Au", "Au", "Au", "Au", "Au", "Au", "Au", "Au", "Au", "Au", "Au", "Au", "Au", "Au", "Au", "Au", "Au", "Au", "Au", "Au", "Au", "Au", "Au", "Au", "Au"], "positions_A": [[3.026, 11.382, 20.678], [2.991, 11.382, 17.876], [3.014, 13.69, 21.969], [3.054, 13.744, 16.588], [5.018, 14.863, 20.713], [5.045, 14.887, 17.919], [5.025, 17.161, 22.021], [4.98, 17.235, 16.636], [3.02, 18.33, 20.763], [2.993, 18.362, 17.971], [3.028, 20.636, 22.051], [3.076, 20.669, 16.657], [5.034, 21.792, 20.78], [5.06, 21.81, 17.987], [5.019, 24.106, 22.049], [4.961, 24.087, 16.646], [3.013, 25.253, 20.768], [2.98, 25.246, 17.974], [3.027, 27.58, 22.01], [3.086, 27.518, 16.619], [5.033, 28.723, 20.722], [5.068, 28.716, 17.925], [5.031, 31.052, 21.962], [4.977, 31.011, 16.567], [0.006, -0.024, 14.155], [-0.005, 3.0, 14.156], [0.007, 6.006, 14.168], [0.001, 8.97, 14.172], [0.006, 11.895, 14.163], [-0.006, 14.825, 14.174], [-0.0, 17.789, 14.168], [2.005, 19.298, 12.88], [2.005, 1.49, 12.882], [2.004, 4.502, 12.879], [2.003, 7.481, 12.868], [2.014, 10.426, 12.851], [1.996, 13.363, 12.855], [2.005, 16.313, 12.87], [0.0, 17.847, 11.336], [0.0, 20.822, 11.336], [0.0, 2.974, 11.336], [0.0, 5.949, 11.336], [0.0, 8.924, 11.336], [0.0, 11.898, 11.336], [0.0, 14.873, 11.336], [2.004, 16.36, 9.945], [2.004, 19.334, 9.945], [2.004, 1.487, 9.945], [2.004, 4.462, 9.945], [2.004, 7.436, 9.945], [2.004, 10.411, 9.945], [2.004, 13.385, 9.945], [0.0, 14.873, 8.392], [0.0, 17.847, 8.392], [0.0, 0.0, 8.392], [0.0, 2.974, 8.392], [0.0, 5.949, 8.392], [0.0, 8.924, 8.392], [0.0, 11.898, 8.392], [2.004, 13.385, 7.116], [2.004, 16.36, 7.116], [2.004, 19.334, 7.116], [2.004, 1.487, 7.116], [2.004, 4.462, 7.116], [2.004, 7.436, 7.116], [2.004, 10.411, 7.116]]}}, {"contact_thickness": "7 planes", "contact_strains": [0.026, -0.0226], "area_A2": 83.44, "weight": 0.5, "values": {"electron_barrier_eV": 0.319, "hole_barrier_eV": 2.093, "work_function_of_slab_underside_eV": 4.986, "vacuum_level_change_on_adding_sheet_eV": -0.566, "rigid_work_of_separation_J_per_m2": 0.629, "spacing_between_outer_planes_A": 2.491}, "largest_force_eV_per_A": 0.012, "structure_from_learned_potential": {"cell_A": [[4.007, 0.0, 0.0], [0.0, 20.822, 0.0], [0.0, 0.0, 30.62]], "symbols": ["In", "In", "Se", "Se", "In", "In", "Se", "Se", "In", "In", "Se", "Se", "In", "In", "Se", "Se", "In", "In", "Se", "Se", "In", "In", "Se", "Se", "Au", "Au", "Au", "Au", "Au", "Au", "Au", "Au", "Au", "Au", "Au", "Au", "Au", "Au", "Au", "Au", "Au", "Au", "Au", "Au", "Au", "Au", "Au", "Au", "Au", "Au", "Au", "Au", "Au", "Au", "Au", "Au", "Au", "Au", "Au", "Au", "Au", "Au", "Au", "Au", "Au", "Au", "Au", "Au", "Au", "Au", "Au", "Au", "Au"], "positions_A": [[3.021, 11.399, 22.208], [2.973, 11.366, 19.386], [3.039, 13.707, 23.502], [3.064, 13.729, 18.093], [5.044, 14.881, 22.237], [5.055, 14.879, 19.424], [5.026, 17.171, 23.562], [4.978, 17.238, 18.156], [3.022, 18.351, 22.303], [2.991, 18.363, 19.498], [3.047, 20.648, 23.61], [3.08, 20.674, 18.188], [5.052, 21.808, 22.331], [5.061, 21.809, 19.524], [5.017, 24.117, 23.62], [4.956, 24.088, 18.184], [3.012, 25.264, 22.33], [2.978, 25.234, 19.522], [3.048, 27.595, 23.577], [3.091, 27.502, 18.152], [5.054, 28.729, 22.271], [5.071, 28.697, 19.457], [5.025, 31.07, 23.5], [4.959, 30.988, 18.083], [-0.006, -0.027, 15.668], [0.005, 2.999, 15.672], [-0.003, 6.006, 15.676], [-0.002, 8.972, 15.686], [0.001, 11.904, 15.684], [-0.013, 14.829, 15.678], [0.008, 17.788, 15.677], [2.003, 19.304, 14.351], [2.005, 1.49, 14.354], [2.004, 4.493, 14.352], [2.0, 7.478, 14.342], [2.011, 10.428, 14.323], [1.992, 13.365, 14.32], [2.006, 16.321, 14.34], [0.0, 17.847, 12.81], [0.0, 20.822, 12.81], [0.0, 2.974, 12.81], [0.0, 5.949, 12.81], [0.0, 8.924, 12.81], [0.0, 11.898, 12.81], [0.0, 14.873, 12.81], [2.004, 16.36, 11.311], [2.004, 19.334, 11.311], [2.004, 1.487, 11.311], [2.004, 4.462, 11.311], [2.004, 7.436, 11.311], [2.004, 10.411, 11.311], [2.004, 13.385, 11.311], [0.0, 14.873, 9.874], [0.0, 17.847, 9.874], [0.0, 0.0, 9.874], [0.0, 2.974, 9.874], [0.0, 5.949, 9.874], [0.0, 8.924, 9.874], [0.0, 11.898, 9.874], [2.004, 13.385, 8.276], [2.004, 16.36, 8.276], [2.004, 19.334, 8.276], [2.004, 1.487, 8.276], [2.004, 4.462, 8.276], [2.004, 7.436, 8.276], [2.004, 10.411, 8.276], [0.0, 11.898, 7.0], [0.0, 14.873, 7.0], [0.0, 17.847, 7.0], [0.0, 20.822, 7.0], [0.0, 2.974, 7.0], [0.0, 5.949, 7.0], [0.0, 8.924, 7.0]]}, "structure_after_dft": {"cell_A": [[4.007, 0.0, 0.0], [0.0, 20.822, 0.0], [0.0, 0.0, 30.62]], "symbols": ["In", "In", "Se", "Se", "In", "In", "Se", "Se", "In", "In", "Se", "Se", "In", "In", "Se", "Se", "In", "In", "Se", "Se", "In", "In", "Se", "Se", "Au", "Au", "Au", "Au", "Au", "Au", "Au", "Au", "Au", "Au", "Au", "Au", "Au", "Au", "Au", "Au", "Au", "Au", "Au", "Au", "Au", "Au", "Au", "Au", "Au", "Au", "Au", "Au", "Au", "Au", "Au", "Au", "Au", "Au", "Au", "Au", "Au", "Au", "Au", "Au", "Au", "Au", "Au", "Au", "Au", "Au", "Au", "Au", "Au"], "positions_A": [[3.03, 11.392, 22.162], [3.013, 11.378, 19.365], [3.016, 13.696, 23.458], [3.038, 13.743, 18.091], [5.02, 14.874, 22.204], [5.033, 14.888, 19.413], [5.029, 17.167, 23.517], [4.996, 17.235, 18.132], [3.025, 18.339, 22.258], [3.005, 18.359, 19.467], [3.029, 20.642, 23.551], [3.067, 20.666, 18.152], [5.034, 21.798, 22.277], [5.055, 21.801, 19.484], [5.024, 24.112, 23.549], [4.978, 24.079, 18.142], [3.019, 25.256, 22.263], [2.992, 25.232, 19.471], [3.031, 27.588, 23.501], [3.076, 27.506, 18.118], [5.036, 28.728, 22.209], [5.064, 28.701, 19.417], [5.035, 31.061, 23.445], [5.004, 31.001, 18.071], [0.011, -0.025, 15.619], [-0.01, 3.001, 15.62], [0.012, 6.006, 15.63], [-0.004, 8.97, 15.63], [0.004, 11.898, 15.619], [0.001, 14.83, 15.634], [-0.007, 17.79, 15.632], [2.004, 19.302, 14.312], [2.005, 1.49, 14.316], [2.004, 4.497, 14.312], [2.003, 7.476, 14.3], [2.01, 10.425, 14.282], [1.998, 13.37, 14.286], [2.005, 16.321, 14.301], [0.0, 17.847, 12.792], [0.0, 20.822, 12.792], [0.0, 2.974, 12.792], [0.0, 5.949, 12.792], [0.0, 8.924, 12.792], [0.0, 11.898, 12.792], [0.0, 14.873, 12.792], [2.004, 16.36, 11.331], [2.004, 19.334, 11.331], [2.004, 1.487, 11.331], [2.004, 4.462, 11.331], [2.004, 7.436, 11.331], [2.004, 10.411, 11.331], [2.004, 13.385, 11.331], [0.0, 14.873, 9.919], [0.0, 17.847, 9.919], [0.0, 0.0, 9.919], [0.0, 2.974, 9.919], [0.0, 5.949, 9.919], [0.0, 8.924, 9.919], [0.0, 11.898, 9.919], [2.004, 13.385, 8.355], [2.004, 16.36, 8.355], [2.004, 19.334, 8.355], [2.004, 1.487, 8.355], [2.004, 4.462, 8.355], [2.004, 7.436, 8.355], [2.004, 10.411, 8.355], [0.0, 11.898, 7.079], [0.0, 14.873, 7.079], [0.0, 17.847, 7.079], [0.0, 20.822, 7.079], [0.0, 2.974, 7.079], [0.0, 5.949, 7.079], [0.0, 8.924, 7.079]]}}], "notes_on_the_results": {"notes": ["some of the sheet's atoms lie about a bond's length from the contact's, so mixed states may lie in its gap"]}, "run_times": ["starting structure from the learned potential PET-MAD, 2 runs (66 to 73 atoms): 45 to 58 s each on 16 vCPUs (AMD EPYC).", "r²SCAN+rVV10 relaxation in our DFT code, 2 runs (66 to 73 atoms): 877 to 1,563 s each on 16 vCPUs (AMD EPYC, Intel Xeon).", "r²SCAN+rVV10 single point in our DFT code (66 atoms): 336 s on 16 vCPUs (AMD EPYC).", "r²SCAN+rVV10 single points on the whole and its two parts in our DFT code, 2 runs (66 to 73 atoms): 435 to 810 s each on 16 vCPUs (AMD EPYC, Intel Xeon).", "r²SCAN+rVV10 single point in our DFT code (73 atoms): 115 s on 60 vCPUs (AMD EPYC).", "single point in r²SCAN+rVV10, in our DFT code (42 atoms): 188 s on 8 vCPUs (Intel Xeon).", "single point in r²SCAN+rVV10, in our DFT code (49 atoms): 106 s on 16 vCPUs (Intel Xeon)."]}